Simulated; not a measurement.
{"formula": "Na2GeBr4", "space_group": "Pbam", "property": "electric field gradients and quadrupole couplings", "method": {"name": "r²SCAN+rVV10", "program": "dft", "known_error": "In our tests on 74 crystals, 83 quadrupole couplings of various elements lay typically 10% from the measured ones, and within 25% four times in five, though small ones can be far off."}, "notes": ["The gradients are for atoms at rest. Vzz is the tensor's principal value of largest size. A coupling is the size of eQVzz/h, for the isotope's tabulated quadrupole moment Q (Stone, IAEA, INDC(NDS)-0833, 2021). A site's number counts its element's sites in the structure's order.", "The remaining notes are on the crystal's structure and ground state.", "The gap of a halide in r²SCAN+rVV10 is typically 25 to 35% too narrow, by our tests."], "values": {"sites": {"Na": {"Vzz_1e21_V_per_m2": 0.45, "asymmetry": 0.7, "isotope": "23Na", "quadrupole_coupling_size_MHz": 1.13, "highest_NQR_line_MHz": 0.612}, "Ge": {"Vzz_1e21_V_per_m2": -1.79, "asymmetry": 0.4, "isotope": "73Ge", "quadrupole_coupling_size_MHz": 8.48, "highest_NQR_line_MHz": 1.39}, "Br1": {"Vzz_1e21_V_per_m2": -13.5, "asymmetry": 0.06, "Vzz_axis": "towards a neighbouring Na", "isotope": "79Br", "quadrupole_coupling_size_MHz": 101, "highest_NQR_line_MHz": 50.4}, "Br2": {"Vzz_1e21_V_per_m2": 10.2, "asymmetry": 0.04, "Vzz_axis": "towards a neighbouring Ge", "isotope": "79Br", "quadrupole_coupling_size_MHz": 76.4, "highest_NQR_line_MHz": 38.2}}}, "structure": {"cell": {"a": 7.448, "b": 12.662, "c": 4.083}, "sites": [["Na", "4g", 0.0985, 0.3175, 0], ["Ge", "2b", 0, 0, 0.5], ["Br", "4g", 0.253, 0.041, 0], ["Br", "4h", 0.1178, 0.7909, 0.5]], "relaxed_in": "r²SCAN+rVV10", "starting_structure": "a calculated one, made by putting other elements into a structure from the Materials Project or the Crystallography Open Database and relaxing it with the learned potential PET-OMat"}, "ground_state": {"method": "r²SCAN+rVV10", "program": "dft", "energy_above_hull_meV_per_atom": 23, "magnetic_order": "none"}, "notes_on_the_results": {"notes": ["By Löwdin's projections, Br1's p orbital along the axis of Vzz holds 1.92 electrons, and the two across it 1.76 each on average; Br2's p orbital along the axis of Vzz holds 1.76 electrons, and the two across it 1.91 each on average. These counts move charge from anions to cations, so they compare only between sites with like neighbours, and to about 0.03 electron. In our tests an imbalance of under 0.2 electron followed the gradient poorly."]}, "run_times": {"this_property": ["r²SCAN+rVV10 single point with electric field gradients (14 atoms, 135 k-points): 9 s on 16 vCPUs (Intel Xeon).", "r²SCAN+rVV10 single point (14 atoms, 135 k-points): 8 s on 16 vCPUs (AMD EPYC).", "Together these used 4.5 vCPU-minutes."]}}